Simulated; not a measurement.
{"formula": "Pd6SnTe", "space_group": "P4/mmm", "property": "Bader charges", "method": {"name": "r²SCAN, with Bader's analysis of the density", "program": "our DFT code", "known_error": "In our tests on over 100 crystals, our DFT code's and VASP's mean charges of an element differed by 0.01 e in the median, and by about 0.3 e at most, in perchlorates, where our DFT code's match a calculation with all the electrons."}, "notes": ["Sites are numbered by element in the order of the structure's list, and are given only where an element's atoms differ by 0.05 e or more.", "A Bader charge is not an oxidation state: in a salt it's usually smaller, and in an alloy it also counts how the atoms share the space.", "Our own script averages the atoms' charges, and gives any maximum of the density on a bond between two like atoms of a non-metal or metalloid to those atoms.", "Electrons between the atoms, as in an electride, count as an atom's unless the density has a maximum there.", "The values leave out spin–orbit coupling."], "structure": {"cell": {"a": 4.027, "c": 8.102}, "sites": [["Pd", "1a", 0, 0, 0], ["Pd", "1b", 0, 0, 0.5], ["Pd", "4i", 0, 0.5, 0.2428], ["Sn", "1c", 0.5, 0.5, 0], ["Te", "1d", 0.5, 0.5, 0.5]], "relaxed_in": "r²SCAN", "starting_structure": "a calculated one from the Alexandria database"}, "values": {"mean_charges_e": {"Pd": -0.19, "Sn": 0.89, "Te": 0.26}, "charges_of_unlike_sites_e": {"Pd1": -0.25, "Pd2": -0.1, "Pd3": -0.2}, "mean_basin_volumes_Å3": {"Pd": 16.1, "Sn": 15.4, "Te": 19.6}}, "ground_state": {"method": "r²SCAN", "program": "our DFT code", "energy_above_hull_meV_per_atom": 65, "magnetic_order": "none"}, "run_times": {"this_property": ["Our DFT code, r²SCAN single point with Bader charges (8 atoms, 648 k-points): 28 s on 4 vCPUs (AMD EPYC)."]}}